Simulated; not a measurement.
{"formula": "EuYSi4N7", "space_group": "P6_3mc", "property": "lattice thermal conductivity", "of": {"temperature_K": 300}, "method": {"name": "harmonic phonons by finite displacements in r²SCAN", "program": "Our DFT code for the forces and phonopy 4.13 for the interpolation, with our own scripts for the force constants and sums", "known_error": "In our tests of r²SCAN, 11 of 136 crystals with a measured structure had an imaginary mode, and in 7 crystals whose lowest mode was at 20i to 73i cm⁻¹, VASP's lay within 9 cm⁻¹ of it."}, "notes": ["The remaining notes are on the crystal's structure and ground state.", "r²SCAN can make the volume of a compound of divalent Eu 5% too small.", "r²SCAN puts europium's filled 4f states too high, so the real gap may be much wider than r²SCAN's.", "r²SCAN can choose the wrong magnetic order, or give one to a crystal that really has none."], "caution": "Some of these results are doubtful; see the notes after them.", "values": {"conductivity_W_per_m_K": null}, "structure": {"cell": {"a": 6.009, "c": 9.809}, "sites": [["Eu", "2b", "1/3", "2/3", 0], ["Y", "2b", "1/3", "2/3", 0.3672], ["Si", "2a", 0, 0, 0.4431], ["Si", "6c", 0.1736, 0.8264, 0.6764], ["N", "2a", 0, 0, 0.2526], ["N", "6c", 0.1527, 0.8473, 0.5037], ["N", "6c", 0.4886, 0.5114, 0.7276]], "relaxed_in": "r²SCAN", "starting_structure": "a calculated one from the Materials Project"}, "ground_state": {"method": "r²SCAN", "program": "our DFT code", "energy_above_hull_meV_per_atom": 6, "magnetic_order": "ferromagnetic", "kind_of_order_is_decided_in_this_method": false}, "notes_on_the_results": {"notes": ["No conductivity was calculated, since the Boltzmann equation needs every phonon to be real.", "There are imaginary modes at 3 of the 4 wavevectors that were calculated. The lowest calculated mode is 92i cm⁻¹ at Γ. It has 87% of its kinetic energy on N and 13% on Si, and moves the atoms mostly perpendicular to c. N moves furthest. So the crystal would distort at 0 K, unless zero-point motion prevents it. Heat can make such a structure stable, which harmonic phonons can't show.", "The remaining notes are on the crystal's structure and ground state.", "The magnetic order is undecided, since the lowest states are too close to rank with confidence.", "The gap depends on the order: in r²SCAN and on the same k-points, another state, with opposed spins and no net moment, has a gap that is 0.07 eV wider."]}, "run_times": {"this_property": ["Our DFT code, r²SCAN single point, 79 runs (spin-polarised): from 35 s (26 atoms, 288 k-points) to 5.2 min (52 atoms, 144 k-points) on 16 vCPUs, summing to 3.9 h.", "Our DFT code, PBEsol+U single point, 2 runs (26 atoms, spin-polarised): 20 s (48 k-points) and 43 s (144 k-points) on 4 vCPUs (AMD EPYC).", "Our DFT code, PBEsol+U relaxation (26 atoms, 48 k-points, spin-polarised, 6 steps): 15 s on 16 vCPUs (AMD EPYC).", "Our DFT code, PBEsol+U single point with band energies, 2 runs (26 atoms, 144 k-points, spin-polarised): 21 s (bands at 18 k-points) and 26 s (bands at 48 k-points) on 16 vCPUs (AMD EPYC).", "Our DFT code, PBEsol+U DFPT permittivity and Born charges with their ground state (26 atoms, 75 k-points, further k-points of its own for the field's response, spin-polarised): 53 s on 16 vCPUs (AMD EPYC).", "phonopy, phonon spectrum and thermal properties from given force constants (26 atoms): 6 s on 4 vCPUs (AMD EPYC).", "phonopy, phonon density of states from given force constants (26 atoms): 3 s on 4 vCPUs (AMD EPYC).", "Together these used 63 vCPU-hours."]}}